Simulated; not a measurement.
{"formula": "K2TlCrCl6", "space_group": "P2_1/c", "property": "magnetic ground state among collinear orders", "method": {"name": "r²SCAN+U+rVV10 (U = 1 eV on Cr)", "program": "dft", "known_error": "On oxides and halides with a U in our tests, it told rightly whether a magnet has a net moment or is an antiferromagnet in 158 of 184, missed measured ordered moments by 0.3 μB on average, and gave an order to 10 of 11 that really have none. Its competing phases and elements may have used any of our builds. Put on one zero, their energies agreed within 0.13 meV per atom in nine of ten, but about one magnetic run in fifty ended in another state."}, "notes": ["The moments are spins alone, and a site's is that within a sphere whose radius is about 0.4 of its atom's shortest bond.", "The values with spin–orbit coupling rest on a further run, with no atom moved and the spins started along c. All the others leave it out.", "In our tests on five chlorides and bromides, the gap in r²SCAN with a U was up to 1.5 eV too narrow."], "caution": "Some of these results are doubtful; see the notes after them.", "structure": {"cell": {"a": 7.002, "b": 7.67, "c": 12.527, "beta": 125.37}, "sites": [["K", "4e", 0.287, 0.0856, 0.7522], ["Tl", "2a", 0, 0, 0], ["Cr", "2d", 0.5, 0, 0.5], ["Cl", "4e", 0.1659, 0.0408, 0.2841], ["Cl", "4e", 0.2688, 0.6566, 0.0495], ["Cl", "4e", 0.4173, 0.2337, 0.0632]], "relaxed_in": "r²SCAN+U+rVV10 (U = 1 eV on Cr)", "starting_structure": "a calculated one from the Alexandria database"}, "values": {"magnetic_order": "antiferromagnetic", "kind_of_order_is_decided_in_this_method": true, "net_moment_μB_per_formula_unit": 0.0, "site_moments_μB": {"Cr": [2.76, -2.76]}, "with_spin_orbit": {"sizes_of_spin_moments_μB": {"Cr": 2.75}}, "without_it_on_the_same_k_points": {"sizes_of_spin_moments_μB": {"Cr": 2.75}}, "list_of_orders": [{"order": "the ground state's order (spins opposed in all of the Cr–Cr pairs at 7.00 Å and none at 7.22 Å)", "energy_meV_per_magnetic_atom": -0.9}, {"order": "spins opposed in all of the Cr–Cr pairs at 7.00 Å and half at 7.22 Å", "energy_meV_per_magnetic_atom": -0.7}, {"order": "spins opposed in none of the Cr–Cr pairs at 7.00 Å and all at 7.22 Å", "energy_meV_per_magnetic_atom": -0.6}, {"order": "spins opposed in none of the Cr–Cr pairs at 7.00 Å and half at 7.22 Å", "energy_meV_per_magnetic_atom": -0.6}, {"order": "parallel spins", "energy_meV_per_magnetic_atom": 0}]}, "ground_state": {"method": "r²SCAN+U+rVV10", "program": "dft", "energy_above_hull_meV_per_atom": 30}, "notes_on_the_results": {"notes": ["By their coarse meshes of k-points, the list's energies can be several meV off.", "Spins are opposed in all of the Cr–Cr pairs at 7.00 Å and in none at 7.22 Å. The spins form alternating (1 0 −2) layers, 5.8 Å apart. With its spins parallel, the net moment is 3.00 μB per formula unit, which counts the spin outside the spheres too. The spins lie 7.0 Å or more apart and hardly couple, so they would be paramagnetic at all but the lowest temperatures.", "This is the lowest state found from seven collinear starts. The list's distances and energies, per Cr, are from rougher runs with fewer k-points, on the structure relaxed from parallel spins. With the full k-points, and relaxed only where that promised a gain, this state lies 0.9 meV per Cr below parallel spins. Relaxing this order promised next to no gain, so its structure is the one to which the parallel start relaxed. The list leaves out further states, from −0.6 up."]}}